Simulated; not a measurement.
{"formula": "Y2O3", "space_group": "P-3m1", "property": "point defect", "of": {"defect": "interstitial Y"}, "method": {"name": "r²SCAN supercell at one k-point, searched from several starting structures in PBEsol, relaxed in VASP, given its energies by single points in our DFT code, corrected for its size, and set against HSE06's band edges", "program": "VASP 6.6.1 for the supercells' structures, with our DFT code for their energies, our DFT code for the band edges and the permittivity, and pydefect 0.10.1 for the correction", "known_error": "This sort of defect wasn't checked systematically, but donors' levels deeper than 0.1 eV were 0.4 eV from measured ones on average, and anion vacancies' 0.6 eV; formation energies were 0.5 eV off for Schottky and Frenkel pairs, nearly all in halides, and a like calculation of neutral oxygen vacancies was 0.8 eV off. All those tests but the oxygen vacancies' had VASP's energies for the supercells, and not our DFT code's. The cells weren't relaxed again in our DFT code, which would usually change the energies only slightly. A capture's relaxation and emission peak are more sensitive to that."}, "notes": ["Charges from +3 to −1 were calculated, in a supercell of 70 atoms whose images lie 9.7 Å apart. There, at one mean-value k-point, away from Γ, VASP relaxed 19 defect structures with PBEsol, and then, with r²SCAN, the best at each charge that the defect held. A relaxation stops, often at its first step in the second functional, once it is predicted to gain under 4 meV more in the first or 8 meV in the second, and that gain is counted. One that runs out of steps may have up to 50 meV left. The size correction (after Kumagai and Oba) uses a static permittivity of 18.7 to 19.1 by axis.", "The remaining notes are on the crystal's structure and ground state.", "The gap in r²SCAN is typically 20 to 30% too narrow, by our tests."], "caution": "Some of these results are doubtful; see the notes after them.", "values": {"host_band_gap_eV": 5.75, "stable_charges": null, "transition_levels": [{"charges": "+3/+2", "above_valence_band_eV": 4.31, "below_conduction_band_eV": 1.43}, {"charges": "+2/+1", "above_valence_band_eV": 4.46, "below_conduction_band_eV": 1.28}, {"charges": "+1/0", "above_valence_band_eV": 5.02, "below_conduction_band_eV": 0.73}, {"charges": "0/-1", "above_valence_band_eV": 5.57, "below_conduction_band_eV": 0.18}], "formation_energy_with_fermi_level_at_valence_band_top_eV": {"+3": -7.57, "+2": -3.26, "+1": 1.2, "0": 6.22, "-1": 11.79}, "formation_energy_with_fermi_level_in_mid_gap_eV": 1.04, "growth_for_these_energies": {"favours_the_defect": "most", "chemical_potentials_from_elements_at_0_K_eV": {"Y": 0.0}, "in_equilibrium_with": ["elemental Y"]}, "opposite_growth": {"chemical_potentials_from_elements_at_0_K_eV": {"Y": -7.89}, "in_equilibrium_with": ["O₂ gas at 1000 K and 1 bar"], "adds_to_formation_energy_eV": 7.89}, "unpaired_electrons": {"+3": 0, "+2": 1, "+1": 2, "0": 1, "-1": 0}, "capture_of_a_carrier": {"charge_before": 2, "captures": "hole", "zero_phonon_line_eV": 4.31, "relaxation_energy_eV": 0.84, "mean_phonon_energy_meV": null, "huang_rhys_factor": null, "classical_barrier_to_nonradiative_capture_eV": null, "emission_peak_if_radiative_eV": 3.48, "emission_width_at_300_K_eV": 0.59}}, "structure": {"cell": {"a": 3.656, "c": 5.847}, "sites": [["Y", "2d", "1/3", "2/3", 0.2492], ["O", "1a", 0, 0, 0], ["O", "2d", "1/3", "2/3", 0.6467]], "relaxed_in": "r²SCAN", "starting_structure": "a calculated one from the Open Quantum Materials Database"}, "ground_state": {"method": "r²SCAN", "program": "our DFT code", "energy_above_hull_meV_per_atom": 55, "magnetic_order": "none"}, "notes_on_the_results": {"notes": ["Aligned by the mean electrostatic potential, HSE06's valence-band top lies 0.73 eV below r²SCAN's, and its conduction-band bottom 0.32 eV above r²SCAN's, whose gap is 4.69 eV with the supercell's settings. Unless it is said below, a deep level stays put while those edges move, so its depth changes by that edge's shift.", "The formation energies and levels are from single points in our DFT code with r²SCAN, at the same k-point, on the structures that VASP relaxed: the perfect cell's and the defect's at charges of +3, +2, +1, 0 and −1. The elements' energies are our DFT code's too, as the chemical potentials are. The structures, the spins, the orbitals that decide which states count and the relaxation that follows a capture are VASP's. So are r²SCAN's own gap and band edges above, and the energy by which the perfect crystal traps a carrier, which therefore compares only roughly with the energies here.", "At a charge of +3, it has 6 O at 2.20 to 2.29 Å, and 4 Y atoms have moved 0.6 to 0.7 Å away from it. At a charge of +2, with one unpaired electron and 69% of the atoms' spin on two Y, it has 7 O at 2.16 to 2.60 Å, and 2 O atoms have moved 0.9 Å off their sites. At a charge of +1, with two unpaired electrons and 52% of the atoms' spin on two Y, it has 7 O at 2.23 to 2.61 Å, and 2 O atoms have moved 0.9 Å off their sites. At a charge of 0, with one unpaired electron, it has 7 O at 2.23 to 2.64 Å, and 2 O atoms have moved 0.9 Å off their sites. At a charge of −1, it has 6 O at 2.28 Å.", "At a charge of +2 the defect can capture a hole from the valence-band top, which frees 4.31 eV. The atoms then move, and give 0.84 eV to phonons, so the emission peaks at 3.48 eV. Of that relaxation, 0.47 eV is the correction for the cell's size, mostly for the ions' polarisation beyond it. The motion and its forces are only those within the cell. By the forces that set off that motion, the phonons' mean energy is 63 meV, and so the Huang–Rhys factor is 13. That makes the band 0.54 eV wide at half its height in the cold, and 0.59 eV at 300 K. The two states' parabolas cross 3.6 eV up, which is the classical barrier to capture without light. Any error in HSE06's gap passes into these energies. The atoms' path between the two charges isn't known, so the phonons' energy, the Huang–Rhys factor and the barrier can't be trusted. The hole is taken from its band's edge, though by this method it first traps itself in this crystal, by 0.33 eV, which would lower the zero-phonon line by as much. In our tests in GaN, this method's emission peaks were 0.15 to 0.9 eV too low.", "A separate search, for the crystal's doping limits, found this defect lower, with a formation energy at the valence-band top of −8.01 eV at a charge of +4 (for a charged state, that is VASP's energy plus the two codes' difference in this study). So which charges are stable isn't settled, nor is any level or energy that this undercuts.", "These numbers aren't settled, and are only for information. The charges that came out stable are +3, +2, +1, 0 and −1.", "O₂ is taken as no richer than at 1000 K and 1 bar, and all else is at 0 K. With the Fermi level less than 2.52 eV above the valence-band top its energy is below zero, so it would form until it had pushed the Fermi level back.", "The level (0/−1) lies inside r²SCAN's own conduction band, and would leave the gap if it moved with that edge to HSE06's. The charge +2 is stable by only 0.08 eV, which is within this method's error, so it may not be stable at all. Each charge's spin was chosen at a k-point that splits degenerate levels, and in PBEsol unless another came close there, so a higher one may be the true one. Only its likeliest places were calculated, so a lower one may have been missed. Only the nearest neighbours are listed, so longer bonds may be left out. Where Y has a partly filled d shell, its levels are less sure, since r²SCAN misplaces such a shell. HSE06 often makes so wide a gap too narrow, by a few tenths of an eV or, in the widest, by over 2 eV, so levels may lie further from one edge or both than is given, and one just inside the true gap may be missed. The edges' error also passes into the formation energies of charged states, and of those with a shallow or localised carrier.", "The remaining notes are on the crystal's structure and ground state.", "The crystal lies 55 meV per atom above another structure of this formula, a measured one (COD 1513300) in space group Ia-3."]}, "run_times": {"this_property": ["Our DFT code, r²SCAN single point, 7 runs: from 2 s (5 atoms, 196 k-points) to 68 s (71 atoms, 1 k-point, spin-polarised) on 4 vCPUs, summing to 4.2 min.", "Our DFT code, HSE06 single point with band energies (5 atoms, 100 k-points, bands at 2 k-points): 12 s on 16 vCPUs (AMD EPYC).", "Our DFT code, r²SCAN single point with band energies (5 atoms, 320 k-points, bands at 4 k-points): 6 s on 4 vCPUs (AMD EPYC).", "Our DFT code, r²SCAN DFPT Γ-point phonons, permittivity and Born charges with their ground state (5 atoms, 196 k-points, further k-points of its own for the field's response): 24 s on 4 vCPUs (Intel Xeon Platinum 8175M).", "pydefect, finite-size charge corrections, 24 runs: 2 to 4 s each on 4 vCPUs, summing to 57 s.", "Its runs, timed or not, include those on the perfect crystal, and any on an element, but not those behind its hull of competing phases."]}}